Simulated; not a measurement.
{"formula": "LaFe4P12", "space_group": "Im-3", "property": "electric field gradients and quadrupole couplings", "method": {"name": "r²SCAN", "program": "dft", "known_error": "In our tests on 74 crystals, 83 quadrupole couplings of various elements lay typically 10% from the measured ones, and within 25% four times in five, though small ones can be far off."}, "notes": ["The gradients are for atoms at rest. Vzz is the tensor's principal value of largest size."], "caution": "Some of these results are doubtful; see the notes after them.", "structure": {"cell": {"a": 7.804}, "sites": [["La", "2a", 0, 0, 0], ["Fe", "8c", 0.25, 0.25, 0.25], ["P", "24g", 0, 0.1515, 0.3537]], "relaxed_in": "r²SCAN", "starting_structure": "a measured one from the Crystallography Open Database"}, "values": {"sites": {"La": {"Vzz_1e21_V_per_m2": 0.0}, "Fe": {"Vzz_1e21_V_per_m2": 2.13, "asymmetry": 0.0, "Vzz_axis": "along ⟨111⟩"}, "P": {"Vzz_1e21_V_per_m2": -5.63, "asymmetry": 0.66}}}, "ground_state": {"method": "r²SCAN", "program": "dft", "energy_above_hull_meV_per_atom": 0, "magnetic_order": "none"}, "notes_on_the_results": {"notes": ["By Löwdin's projections, Fe's d orbitals hold 7.10 electrons, and dxy + dx²−y² − (dxz + dyz)/2 − dz² is −0.05, with z along the axis of Vzz. These counts move charge from anions to cations, so they compare only between sites with like neighbours, and to about 0.03 electron. A positive imbalance makes Vzz more positive, but uneven p orbitals, which aren't counted, often outweigh it.", "At P, a coarser mesh of k-points may change the gradient by up to a quarter, or by 0.04 × 10²¹ V/m² where it is small.", "The remaining notes are on the crystal's structure and ground state.", "The ground state's Fermi level lies about 1.0 eV below a gap of about 0.4 eV, with 1 hole between them for every 17 atoms."]}, "run_times": {"this_property": ["r²SCAN single point with electric field gradients (17 atoms, 864 k-points): 5 s on 16 vCPUs (AMD EPYC).", "r²SCAN single point with electric field gradients (17 atoms, 8×8×8 k-mesh): 13 s on 4 vCPUs (AMD EPYC).", "r²SCAN single point (17 atoms, 8×8×8 k-mesh): 19 s on 4 vCPUs (AMD EPYC).", "Together these used 3.5 vCPU-minutes."]}}